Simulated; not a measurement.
{"formula": "K2BaMnBr6", "space_group": "P2_1/c", "property": "magnetic ground state among collinear orders", "method": {"name": "r²SCAN+U+rVV10 (U = 1.7 eV on Mn)", "program": "dft", "known_error": "On oxides and halides with a U in our tests, it told rightly whether a magnet has a net moment or is an antiferromagnet in 158 of 184, missed measured ordered moments by 0.3 μB on average, and gave an order to 10 of 11 that really have none. Its competing phases and elements may have used any of our builds. Put on one zero, their energies agreed within 0.13 meV per atom in nine of ten, but about one magnetic run in fifty ended in another state."}, "notes": ["The moments are spins alone, and a site's is that within a sphere whose radius is about 0.4 of its atom's shortest bond.", "In our tests on five chlorides and bromides, the gap in r²SCAN with a U was up to 1.5 eV too narrow."], "caution": "Some of these results are doubtful; see the notes after them.", "values": {"magnetic_order": "ferromagnetic", "kind_of_order_is_decided_in_this_method": false, "net_moment_μB_per_formula_unit": 5.0, "magnetisation_T": 0.17, "site_moments_μB": {"Mn": 4.57}, "list_of_orders": [{"order": "spins opposed in all of the Mn–Mn pairs at 7.49 Å and all at 7.75 Å", "energy_meV_per_magnetic_atom": -0.4}, {"order": "spins opposed in all of the Mn–Mn pairs at 7.49 Å and none at 7.75 Å", "energy_meV_per_magnetic_atom": -0.4}, {"order": "spins opposed in none of the Mn–Mn pairs at 7.49 Å and half at 7.75 Å", "energy_meV_per_magnetic_atom": -0.3}, {"order": "spins opposed in all of the Mn–Mn pairs at 7.49 Å and half at 7.75 Å", "energy_meV_per_magnetic_atom": -0.1}, {"order": "parallel spins", "energy_meV_per_magnetic_atom": 0}]}, "structure": {"cell": {"a": 7.49, "b": 8.124, "c": 13.195, "beta": 123.15}, "sites": [["K", "4e", 0.2918, 0.0908, 0.7568], ["Ba", "2a", 0, 0, 0], ["Mn", "2d", 0.5, 0, 0.5], ["Br", "4e", 0.1481, 0.0385, 0.2744], ["Br", "4e", 0.265, 0.669, 0.0618], ["Br", "4e", 0.4072, 0.2105, 0.0656]], "relaxed_in": "r²SCAN+U+rVV10 (U = 1.7 eV on Mn)", "starting_structure": "a calculated one from the Alexandria database"}, "ground_state": {"method": "r²SCAN+U+rVV10", "program": "dft", "energy_above_hull_meV_per_atom": 58}, "notes_on_the_results": {"notes": ["By their coarse meshes of k-points, the list's energies can be several meV off.", "The magnetic order is undecided, since the lowest states are too close to rank with confidence. One of them has opposed spins and no net moment, and the values are for another. The spins lie 7.5 Å or more apart and hardly couple, so they would be paramagnetic at all but the lowest temperatures.", "No state is clearly lower than this one, of those found from six collinear starts. The list's distances and energies, per Mn, are from rougher runs with fewer k-points, on the structure relaxed from parallel spins. With the full k-points, and relaxed only where that promised a gain, the best other state lies 0.3 meV per Mn lower. That is so slight that parallel spins are shown by convention. The gap depends on the order: in r²SCAN+U+rVV10 and on the same k-points, another state, with opposed spins and no net moment, has a gap that is 0.19 eV wider. The list leaves out further states, from −0.1 up."]}}